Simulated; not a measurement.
{"formula": "Na2Cu2MnTe4", "space_group": "C2/m", "property": "electric field gradients and quadrupole couplings", "method": {"name": "r²SCAN", "program": "dft", "known_error": "In our tests on 74 crystals, none a known magnet or with a U, 83 quadrupole couplings lay typically 10% from the measured ones, but small ones can be far off, and in four salts with nearly degenerate d orbitals Fe's Mössbauer splittings were mostly 1.6 to 3 times too large."}, "notes": ["The gradients are for atoms at rest. Vzz is the tensor's principal value of largest size. A coupling is the size of eQVzz/h, for the isotope's tabulated quadrupole moment Q (Stone, IAEA, INDC(NDS)-0833, 2021). A site's number counts its element's sites in the structure's order.", "Spin–orbit coupling is left out, which can move the gradients at and beside Te. In our tests it moved some heavy elements' by next to nothing, and Bi's in Bi₂Se₃ by over half.", "The gradients are those of the magnetic state, whose order, uneven filling of the orbitals or slight distortion can give a site a gradient or an asymmetry that the structure's symmetry forbids. Where it makes a site's atoms differ, the largest is given. An NQR line leaves out the hyperfine field of that order, which would split it.", "The remaining notes are on the crystal's structure and ground state.", "r²SCAN can give a metal moments that are too large, or that the real one lacks, and can choose the wrong order."], "caution": "Some of these results are doubtful; see the notes after them.", "structure": {"cell": {"a": 15.693, "b": 4.036, "c": 7.701, "beta": 113.24}, "sites": [["Na", "4i", 0.1305, 0, 0.5653], ["Cu", "4i", 0.3062, 0, 0.014], ["Mn", "2a", 0, 0, 0], ["Te", "4i", 0.2022, 0, 0.206], ["Te", "4i", 0.4838, 0, 0.2371]], "relaxed_in": "r²SCAN", "starting_structure": "a calculated one from the Alexandria database"}, "values": {"sites": {"Na": {"Vzz_1e21_V_per_m2": 0.25, "asymmetry": 0.71, "isotope": "23Na", "quadrupole_coupling_size_MHz": 0.618, "highest_NQR_line_MHz": 0.334}, "Cu": {"Vzz_1e21_V_per_m2": 1.83, "asymmetry": 0.82, "Vzz_axis": "at 21° to its shortest bond (to Te)", "isotope": "63Cu", "quadrupole_coupling_size_MHz": 9.74, "highest_NQR_line_MHz": 5.38}, "Mn": {"Vzz_1e21_V_per_m2": 1.86, "asymmetry": 0.11, "isotope": "55Mn", "quadrupole_coupling_size_MHz": 14.9, "highest_NQR_line_MHz": 4.45}, "Te1": {"Vzz_1e21_V_per_m2": -13.2, "asymmetry": 0.45}, "Te2": {"Vzz_1e21_V_per_m2": -9.32, "asymmetry": 0.3}}}, "ground_state": {"method": "r²SCAN", "program": "dft", "energy_above_hull_meV_per_atom": 33, "magnetic_order": "ferromagnetic"}, "notes_on_the_results": {"notes": ["By Löwdin's projections, Cu's d orbitals hold 9.78 electrons, and dxy + dx²−y² − (dxz + dyz)/2 − dz² is +0.05, with z along the axis of Vzz. These counts move charge from anions to cations, so they compare only between sites with like neighbours, and to about 0.03 electron. A positive imbalance makes Vzz more positive, but uneven p orbitals, which aren't counted, often outweigh it.", "At Na, Mn, Te1 and Te2, a coarser mesh of k-points may change the gradient by up to a quarter, or by 0.04 × 10²¹ V/m² where it is small.", "Where the asymmetry is near 1, Vzz's sign and axis say little."]}, "run_times": {"this_property": ["r²SCAN single point with electric field gradients, 2 runs (9 atoms, spin-polarised): 2.4 min (972 k-points) and 5.7 min (1,920 k-points) on 16 vCPUs (Intel Xeon).", "r²SCAN single point (9 atoms, 480 k-points, spin-polarised): 69 s on 16 vCPUs (Intel Xeon).", "Together these used 2.5 vCPU-hours."]}}